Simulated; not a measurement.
{"material": "amorphous SiO₂/largely crystalline HfO₂ with an oxide layer of 75% Sm and 25% Rb", "family": "dipole layers between amorphous silica and largely crystalline hafnia", "design": {"dopant": "Rb", "codopant": "Sm", "share": 75}, "added_cations_1e14_per_cm2": {"Rb": 1.81, "Sm": 5.44}, "method": "Learned potentials made this structure. NEP89 quenched the two films, and PET-MAD relaxed them, and then, with every mass set to 25 u, melted the middle of the stack at 5000 K, held it at 3200 K for 4.5 ps, cooled it to 1400 K in 9 ps and then to 100 K, and relaxed it. r²SCAN in our DFT code at 500 eV (PAW, Γ point, dipole correction) then relaxed it for up to 12 steps, towards 0.12 eV/Å. Atoms tagged 0 stayed where the potentials put them, and those tagged 2 moved as one body. The undoped stacks' and crystalline oxides' values were calculated beforehand in our DFT code, with the same PAW files. A threshold shift is the vacuum step of a blank, which is the same stack with a layer of HfO₂, less this stack's. The learned potential is poor for open 4f shells, so it melted Y in place of Sm, and only the DFT relaxation tells the two apart. There Sm is trivalent, with its 4f electrons held in the core, so their levels are left out of the gap.", "check_against_measurements": "This method missed its check: for six elements, differences between mean shifts were 0.32 V off, where 0.25 was allowed and predicting no change gives 0.44. That supports a large change's direction, and not its size. The other quantities are unchecked. No measured shift was compared for Rb. No measured shift was compared for Sm.", "limits": "There is no silicon channel, gate metal or fixed charge, and the layer was put at the interface by hand. The potentials have no explicit long-range electrostatics. PET-MAD's energies favour large dipoles more than r²SCAN's do, so it probably exaggerates differences between layers. The slab's free faces can set its gap. The melt's height is fixed by an assumed volume for each oxide, which the added thickness mostly repeats.", "note": "This is one small glass. Its step scatters from glass to glass by 0.6 to 1.2 V, depending on the layer, so only the mean of many is a prediction. A state's shares are as our DFT code divides it among the atoms, and another division would give other shares.", "caution": "Some of these results are doubtful; see the notes after them.", "zero_of_the_shifts": "The blank only adds HfO₂ to HfO₂, which should shift nothing, yet its vacuum step lies 0.26 ± 0.05 V from that of the stack with no layer, for an unknown cause. So the zero of these shifts is unsure by about that much, and those from the blank were mostly more negative than the measured ones.", "threshold_shift_of_all_cells_V": {"mean": -0.799, "standard_error": 0.088, "cells": 126, "mean_from_the_stack_with_no_layer": -0.53}, "r2SCAN": {"vacuum_step_hafnia_less_silica_eV": -0.011, "slab_gap_eV": 3.802, "highest_filled_state_shares": {"O": 0.95, "Si": 0.0, "Hf": 0.05, "Sm": 0.0, "Rb": 0.0}, "lowest_empty_state_shares": {"O": 0.66, "Si": 0.12, "Hf": 0.03, "Sm": 0.17, "Rb": 0.01}, "threshold_shift_V": -1.669, "largest_force_left_eV_per_angstrom": 0.059, "dopants": {"Rb": {"effective_coordination_number": 6.21, "oxygen_bond_angstrom": 2.857, "share_of_its_oxygens_on_Si": 0.14, "share_of_its_oxygens_on_Hf": 0.79}, "Sm": {"effective_coordination_number": 5.6, "oxygen_bond_angstrom": 2.329, "share_of_its_oxygens_on_Si": 0.44, "share_of_its_oxygens_on_Hf": 0.64}}, "Si_O_Si_bridges": 44, "oxygens_on_one_Si": 9, "O_O_bonds": 0}, "structure_from_the_learned_potentials": {"cell_angstrom": [10.5, 10.5, 30.0], "elements": "O O Si O O Si O Si Si O O O Si O O O O O O O O O O Si O O O O O Si Si O Si Si O O O O Si O O O O Si Si O Si Si Si O O Si Si O Si O O O Si O O O Si O Si O O Si O O O Si O O Hf O O O Hf O Hf O O O O O O Hf O O Hf O O O O O Hf O Hf O Hf O Hf O Hf Hf O Hf Hf Hf O Hf O O Hf O O Hf O Hf O Hf O O O O O O O O Hf Hf O Hf O O O O Hf O Hf O O O Sm O O O O Sm Sm Sm O Sm O O Rb Rb O O O Sm", "tags": "101110010000011110111100011001100101111000100010100000101101001000011010121221211211122112111121122211222212222121212122112212211112111222211212111111111111111111", "positions_angstrom": [[9.106, 9.564, 18.864], [4.267, 9.809, 9.098], [1.88, 1.44, 11.735], [0.274, 1.613, 11.678], [8.526, 2.977, 12.035], [1.011, 0.326, 7.05], [6.202, 9.382, 7.177], [6.939, 10.358, 12.166], [4.406, 6.244, 7.519], [1.91, 1.123, 5.949], [3.037, 5.492, 7.91], [6.726, 3.792, 5.489], [10.164, 8.204, 6.938], [1.166, 6.683, 10.303], [7.241, 10.422, 13.749], [3.122, 9.008, 14.627], [0.032, 2.793, 14.032], [7.624, 4.59, 7.908], [2.195, 8.892, 10.499], [6.57, 7.258, 11.503], [3.34, 0.938, 15.823], [2.656, 0.954, 10.443], [8.337, 10.475, 8.168], [10.288, 6.881, 9.479], [7.386, 8.302, 9.216], [2.006, 4.032, 9.73], [8.089, 9.379, 11.513], [5.408, 3.419, 7.771], [9.9, 5.67, 8.473], [1.869, 9.48, 13.728], [5.319, 7.963, 12.288], [10.489, 1.35, 7.756], [3.357, 1.663, 6.476], [1.801, 4.355, 11.311], [8.288, 2.269, 6.836], [0.248, 4.24, 11.757], [2.422, 5.687, 12.034], [5.859, 1.278, 16.086], [7.808, 7.975, 10.723], [9.252, 4.658, 5.986], [2.946, 2.609, 7.756], [0.332, 9.541, 6.324], [3.88, 7.504, 11.691], [2.288, 4.052, 8.085], [7.985, 3.82, 6.517], [8.599, 2.178, 9.472], [7.64, 2.53, 10.737], [4.647, 9.438, 7.556], [2.757, 10.07, 9.604], [0.233, 6.815, 6.302], [1.908, 10.267, 8.274], [6.268, 4.406, 8.76], [8.918, 1.454, 8.074], [4.84, 5.424, 6.153], [4.468, 1.713, 16.805], [10.433, 8.205, 8.552], [5.277, 7.625, 13.874], [6.598, 3.696, 10.198], [7.622, 9.087, 7.831], [9.135, 7.061, 10.626], [4.16, 0.255, 6.703], [5.475, 5.844, 8.728], [10.093, 2.921, 12.471], [4.175, 7.852, 7.309], [10.364, 5.351, 6.941], [8.543, 8.26, 6.778], [1.026, 4.237, 7.084], [2.227, 7.46, 11.331], [1.58, 8.124, 12.79], [4.233, 2.712, 5.559], [6.83, 1.226, 11.293], [5.255, 3.833, 6.174], [9.129, 7.912, 16.155], [6.704, 0.748, 24.45], [7.211, 3.052, 20.351], [6.707, 4.247, 24.46], [1.453, 0.746, 24.451], [6.827, 2.89, 18.479], [2.748, 9.488, 24.082], [8.934, 1.244, 16.132], [6.724, 6.229, 20.351], [9.474, 2.496, 22.691], [3.01, 9.239, 19.721], [0.293, 0.545, 20.71], [5.696, 4.346, 20.82], [9.145, 7.748, 24.503], [6.752, 5.994, 22.499], [3.626, 0.664, 19.878], [5.356, 0.633, 20.879], [6.749, 9.498, 22.493], [10.096, 5.872, 19.931], [0.872, 5.472, 18.394], [4.052, 8.952, 17.035], [2.55, 2.33, 19.794], [6.753, 2.504, 22.497], [0.244, 4.115, 20.805], [10.034, 2.97, 16.328], [1.501, 5.992, 22.499], [2.751, 2.492, 24.084], [6.705, 7.749, 24.452], [4.514, 8.038, 18.856], [9.088, 6.579, 18.348], [8.0, 9.494, 24.077], [4.221, 9.49, 22.691], [0.087, 0.746, 22.977], [8.001, 2.494, 24.081], [5.239, 7.578, 20.798], [8.001, 5.994, 24.084], [2.749, 5.989, 24.086], [0.086, 7.744, 22.978], [3.894, 7.742, 24.509], [2.177, 9.635, 16.7], [3.899, 4.24, 24.511], [8.264, 4.796, 20.262], [5.335, 7.742, 22.981], [0.28, 7.658, 20.627], [4.223, 5.992, 22.698], [10.442, 6.494, 16.752], [1.452, 7.741, 24.454], [0.09, 4.245, 22.981], [1.565, 0.29, 18.201], [0.626, 9.35, 19.474], [9.145, 0.742, 24.502], [9.472, 9.496, 22.685], [7.158, 9.424, 16.41], [3.893, 0.736, 24.504], [1.503, 2.502, 22.497], [4.555, 0.965, 18.235], [7.975, 7.783, 20.486], [1.695, 6.465, 15.745], [7.908, 8.174, 17.915], [5.34, 4.244, 22.985], [3.456, 4.647, 14.766], [0.603, 2.33, 19.89], [1.457, 3.21, 16.347], [4.226, 2.494, 22.697], [1.499, 9.493, 22.495], [9.149, 4.243, 24.504], [5.335, 0.742, 22.979], [6.404, 9.467, 18.887], [7.388, 9.776, 20.552], [1.456, 4.244, 24.459], [6.359, 6.883, 18.407], [9.473, 5.995, 22.695], [8.924, 9.873, 15.098], [5.482, 9.593, 12.089], [9.458, 4.825, 16.131], [3.726, 6.373, 18.358], [2.462, 2.962, 12.132], [2.518, 2.759, 14.6], [2.748, 4.939, 17.07], [5.328, 9.717, 15.222], [4.158, 3.26, 16.881], [7.44, 0.972, 17.785], [0.759, 9.784, 14.884], [2.222, 0.43, 12.99], [6.528, 4.774, 16.44], [3.012, 4.925, 20.52], [9.963, 2.599, 18.304], [0.975, 8.343, 17.675], [7.982, 1.139, 20.192], [3.134, 6.598, 14.069]]}, "structure_after_r2SCAN": {"cell_angstrom": [10.5, 10.5, 30.0], "elements": "O O Si O O Si O Si Si O O O Si O O O O O O O O O O Si O O O O O Si Si O Si Si O O O O Si O O O O Si Si O Si Si Si O O Si Si O Si O O O Si O O O Si O Si O O Si O O O Si O O Hf O O O Hf O Hf O O O O O O Hf O O Hf O O O O O Hf O Hf O Hf O Hf O Hf Hf O Hf Hf Hf O Hf O O Hf O O Hf O Hf O Hf O O O O O O O O Hf Hf O Hf O O O O Hf O Hf O O O Sm O O O O Sm Sm Sm O Sm O O Rb Rb O O O Sm", "tags": "101110010000011110111100011001100101111000100010100000101101001000011010121221211211122112111121122211222212222121212122112212211112111222211212111111111111111111", "positions_angstrom": [[9.108, 9.442, 18.828], [4.267, 9.809, 9.098], [1.824, 1.423, 11.683], [0.22, 1.586, 11.567], [8.448, 2.915, 12.008], [1.011, 0.326, 7.05], [6.202, 9.382, 7.177], [6.839, 10.324, 12.038], [4.406, 6.244, 7.519], [1.91, 1.123, 5.949], [3.037, 5.492, 7.91], [6.726, 3.792, 5.489], [10.164, 8.204, 6.938], [1.188, 6.647, 10.228], [7.044, 10.477, 13.612], [3.087, 8.951, 14.482], [-0.042, 2.742, 13.919], [7.624, 4.59, 7.908], [2.204, 8.861, 10.456], [6.582, 7.169, 11.426], [3.433, 0.789, 15.693], [2.65, 0.955, 10.411], [8.337, 10.475, 8.168], [10.288, 6.881, 9.479], [7.386, 8.302, 9.216], [1.981, 4.009, 9.701], [8.071, 9.342, 11.524], [5.408, 3.419, 7.771], [9.9, 5.67, 8.473], [1.829, 9.426, 13.618], [5.303, 7.887, 12.154], [10.489, 1.35, 7.756], [3.357, 1.663, 6.476], [1.737, 4.319, 11.276], [8.288, 2.269, 6.836], [0.165, 4.199, 11.649], [2.349, 5.634, 12.004], [5.917, 1.255, 16.02], [7.813, 7.945, 10.713], [9.252, 4.658, 5.986], [2.946, 2.609, 7.756], [0.332, 9.541, 6.324], [3.876, 7.389, 11.561], [2.288, 4.052, 8.085], [7.985, 3.82, 6.517], [8.599, 2.178, 9.472], [7.588, 2.497, 10.697], [4.647, 9.438, 7.556], [2.759, 10.062, 9.601], [0.233, 6.815, 6.302], [1.908, 10.267, 8.274], [6.268, 4.406, 8.76], [8.918, 1.454, 8.074], [4.84, 5.424, 6.153], [4.51, 1.591, 16.732], [10.433, 8.205, 8.552], [5.307, 7.606, 13.737], [6.573, 3.692, 10.189], [7.622, 9.087, 7.831], [9.157, 7.06, 10.634], [4.16, 0.255, 6.703], [5.475, 5.844, 8.728], [10.032, 2.878, 12.381], [4.175, 7.852, 7.309], [10.364, 5.351, 6.941], [8.543, 8.26, 6.778], [1.026, 4.237, 7.084], [2.217, 7.416, 11.276], [1.513, 8.087, 12.68], [4.233, 2.712, 5.559], [6.752, 1.174, 11.137], [5.255, 3.833, 6.174], [9.12, 7.834, 16.048], [6.57, 0.757, 24.274], [6.949, 2.923, 20.223], [6.573, 4.256, 24.284], [1.319, 0.755, 24.275], [6.614, 2.773, 18.352], [2.614, 9.497, 23.906], [8.97, 1.141, 15.886], [6.523, 6.104, 20.182], [9.34, 2.504, 22.515], [2.912, 9.267, 19.649], [0.301, 0.568, 20.503], [5.482, 4.328, 20.649], [9.012, 7.756, 24.327], [6.618, 6.003, 22.322], [3.382, 0.782, 19.688], [5.027, 0.937, 20.719], [6.615, 9.506, 22.317], [9.807, 5.893, 19.856], [0.712, 5.432, 18.34], [3.966, 8.818, 16.917], [2.322, 2.481, 19.401], [6.619, 2.513, 22.32], [0.048, 4.137, 20.646], [9.984, 2.897, 16.101], [1.367, 6.001, 22.322], [2.617, 2.5, 23.908], [6.571, 7.758, 24.276], [4.473, 8.102, 18.794], [8.921, 6.406, 18.144], [7.866, 9.503, 23.901], [4.087, 9.499, 22.515], [-0.047, 0.754, 22.801], [7.867, 2.502, 23.905], [5.208, 7.597, 20.677], [7.867, 6.003, 23.907], [2.616, 5.998, 23.91], [-0.048, 7.753, 22.801], [3.76, 7.75, 24.332], [2.104, 9.514, 16.576], [3.765, 4.249, 24.334], [8.035, 4.665, 20.101], [5.201, 7.751, 22.804], [0.187, 7.64, 20.506], [4.089, 6.001, 22.522], [10.372, 6.372, 16.657], [1.319, 7.75, 24.277], [-0.044, 4.254, 22.805], [1.557, 0.226, 18.011], [0.712, 9.278, 19.406], [9.012, 0.751, 24.326], [9.338, 9.505, 22.509], [7.143, 9.349, 16.329], [3.76, 0.745, 24.328], [1.369, 2.51, 22.321], [4.47, 0.786, 18.116], [8.027, 7.498, 20.33], [1.658, 6.36, 15.704], [7.867, 8.084, 17.8], [5.206, 4.253, 22.809], [3.617, 4.631, 14.79], [0.399, 2.388, 19.691], [1.388, 3.129, 16.258], [4.092, 2.503, 22.521], [1.365, 9.502, 22.318], [9.015, 4.252, 24.328], [5.201, 0.751, 22.802], [6.482, 9.396, 18.914], [7.65, 9.58, 20.471], [1.322, 4.253, 24.283], [6.26, 6.874, 18.251], [9.34, 6.004, 22.518], [8.864, 9.745, 14.855], [5.435, 9.499, 11.843], [9.407, 4.749, 15.913], [3.672, 6.418, 18.438], [2.39, 2.942, 12.078], [2.673, 2.701, 14.602], [2.71, 4.872, 17.17], [5.27, 9.688, 15.126], [4.076, 3.105, 16.737], [7.578, 0.91, 17.719], [0.736, 9.702, 14.782], [2.157, 0.382, 12.899], [6.487, 4.64, 16.239], [2.799, 4.94, 20.443], [9.725, 2.492, 18.099], [0.938, 8.255, 17.606], [7.901, 1.062, 20.166], [3.153, 6.549, 14.039]]}, "notes_on_the_results": {"known_limit": "Where our DFT code holds a lanthanide's 4f shell in the core, it uses pslibrary's PAW files with an added f projector. That projector was set by agreement with VASP, so a repeat in VASP isn't wholly independent. "}, "run_times": ["melt and quench of 2 cells with the learned potential PET-MAD, 64 runs (162 atoms): 2,104 to 6,999 s each on 4 vCPUs (AMD EPYC, Intel Xeon).", "r²SCAN relaxation in our DFT code, 127 runs (162 atoms): 196 to 1,359 s each on 16 vCPUs (AMD EPYC, Intel Xeon).", "HSE06 single point in our DFT code, 4 runs (162 atoms): 490 to 1,117 s each on 16 vCPUs (AMD EPYC, Intel Xeon)."]}